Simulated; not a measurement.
{"material": "amorphous ZrO₂", "defect": "P in place of Zr", "method": "These results are calculated by density functional theory, in the hybrid HSE06 unless a key names another functional. The film is modelled by 6 periodic cells, with no surface, which were chosen from 12 for a low energy and a wide gap. First the learned potential PET-MAD-S 1.6 quenched them from the melt at about 70 K/ps, with springs to keep hot anions from pairing. r²SCAN then aged each by keeping whichever of over 100 local disturbances lowered it, and r²SCAN+rVV10 relaxed it to zero stress. Plain r²SCAN then relaxed its atoms once more. Each site is a random Zr atom of a cell. The film only relaxes about the defect, and isn't melted or annealed with it, so an impurity that was there during growth may be bonded otherwise. Our plane-wave PAW DFT code relaxed each charge at fixed volume and spin, first in r²SCAN (500 eV) from distorted starts and from the neighbouring charges' structures, and then in HSE06 (450 eV) from the best of those, at Γ. Spin–orbit coupling and zero-point motion are left out. Charged cells have Kumagai and Oba's correction, and vertical levels that of Gake et al., both in our own code, with the film's dielectric constants from perturbation theory in r²SCAN, at Γ in one to three of its cells.", "known_error": "In our tests, mostly on vacancies, H and main-group guests in oxides and nitrides, a site's thermodynamic level in HSE06 moved by 0.05 eV in VASP at the same structures (root mean square), by 0.2 in a cell four times as large, and by 0.2 with 60% more starts, which moved a mean of six sites by 0.1. Most hardly moved, and a few by 1 eV or more. Those starts moved HSE06's vertical levels by 0.4 eV, and formation energies in both HSE06 and r²SCAN by 0.2, apart from two sites in Si₃N₄. Where we compared them, HSE06's gaps of such cells lay from about 1.5 eV under measured ones (SiO₂ and AlN) to about 1 over (Nb₂O₅), so whether a level near an edge is in a real film's gap isn't settled.", "check_against_measurements": "In HSE06, eleven vertical levels in amorphous oxides were 0.9 eV from measured absorption, photoemission and detrapping energies (root mean square), which misses our bar of 0.6, though an absorption also has the attraction that these leave out. The error in a change was 1.2 eV, against 2.1 for predicting none. HSE06's thermodynamic levels in two silicate glasses failed against redox potentials in melts: under 80% of pairs were in order, and changes were worse than predicting none. A melt compensates each charge and these cells don't, and the errors follow the defect's charge, by about 1 eV for each unit.", "definitions": "A level is the Fermi level at which two relaxed charges are equal in energy, whatever barrier lies between them. A vertical level keeps the atoms of its first charge, and has no attraction between electron and hole. Each method's edges are its own highest filled and lowest empty levels of the same cell with nothing added. They can be tail states, and they and the film's own traps can lie on the miscoordinated atoms that a fast quench leaves. U is the level at which a charge gains an electron less that at which it loses one. It is given only at sites where every carrier is on or beside the defect, and the spin on the P changes in both steps with no bond between anions made or broken, so its mean needn't be the difference of the mean levels. A carrier counts as spread if under about half of it lies in a sphere of 15 atoms' volume. So small a cell can't hold a shallow, hydrogen-like state. A state with no unpaired electron is spin-restricted. Each method has its own state of each charge, which is the lowest that it found, except that one with a spread carrier has to be 0.7 eV lower to count, and one with a carrier trapped elsewhere 0.5 eV. Charges that weren't tried can be lower, as the film itself can trap further carriers. A bond is any contact within 0.45 Å of the covalent radii's sum that no third atom bridges at over 80°. Formation energies have the Fermi level at the method's own valence edge, and exchange atoms with black P and ω-Zr. They leave out what the glass itself gained, where undoing the defect shows a gain. If the P held all the change, its formal valence would be the charge plus 4. An atom's spin or share is that in its Voronoi cell.", "charges_tried": ["+1", "0", "−1"], "site": "6 of 6", "place_angstrom": [8.58, 4.17, 5.24], "bonds_of_the_Zr_that_was_there_in_r2scan": "O at 2.04, O at 2.05, O at 2.09, O at 2.12, O at 2.12, O at 2.37 Å", "the_host_cells_atoms_by_number_of_bonds_in_r2scan": {"O": {"2": 3, "3": 46, "4": 23}, "Zr": {"5": 1, "6": 15, "7": 19, "8": 1}}, "structure_before_relaxing_made_from_the_r2scan_host": {"lattice_angstrom": [[10.994, 0.081, 0.074], [0.081, 10.905, 0.126], [0.074, 0.126, 11.398]], "positions_angstrom": {"O1": [4.86, 6.27, 2.72], "O2": [1.33, 9.78, 9.16], "O3": [1.56, 4.63, 2.19], "O4": [8.63, 9.08, 5.44], "O5": [1.15, 8.59, 0.86], "O6": [3.17, 3.55, 7.18], "O7": [1.29, 1.63, 1.76], "O8": [3.25, 0.79, 4.55], "O9": [8.78, 1.88, 11.35], "O10": [1.94, 6.89, 8.3], "O11": [4.23, 0.2, 7.14], "O12": [4.74, 4.0, 4.58], "O13": [1.36, 8.25, 5.72], "O14": [10.68, 7.02, 3.38], "O15": [9.12, 9.49, 0.29], "O16": [6.85, 5.17, 5.95], "O17": [9.93, 2.84, 2.06], "O18": [4.96, 5.86, 8.53], "O19": [7.55, 9.6, 9.31], "O20": [2.74, 5.62, 5.71], "O21": [7.05, 10.8, 6.62], "O22": [7.15, 7.21, 10.56], "O23": [6.08, 8.7, 4.34], "O24": [2.41, 1.27, 8.63], "O25": [8.53, 10.79, 3.04], "O26": [8.61, 3.41, 7.22], "O27": [5.68, 0.13, 3.44], "O28": [7.58, 5.42, 1.07], "O29": [0.25, 1.06, 4.26], "O30": [7.29, 3.99, 10.38], "O31": [9.87, 10.48, 9.27], "O32": [3.7, 9.11, 5.3], "O33": [3.99, 8.4, 8.26], "O34": [10.1, 6.32, 1.08], "O35": [4.88, 6.81, 5.82], "O36": [9.74, 4.17, 11.08], "O37": [2.22, 6.03, 0.09], "O38": [5.79, 3.35, 7.77], "O39": [5.4, 1.76, 5.48], "O40": [8.26, 4.4, 3.23], "O41": [3.13, 10.69, 11.05], "O42": [10.56, 3.95, 4.82], "O43": [4.65, 7.76, 10.76], "O44": [3.84, 3.52, 2.21], "O45": [0.65, 4.57, 8.17], "O46": [1.56, 3.14, 10.99], "O47": [7.77, 1.54, 8.84], "O48": [0.28, 0.12, 0.01], "O49": [0.97, 2.34, 6.91], "O50": [8.19, 2.13, 5.07], "O51": [9.76, 0.25, 6.69], "O52": [10.43, 7.45, 10.1], "O53": [6.68, 10.76, 0.66], "O54": [9.17, 5.47, 8.89], "O55": [4.88, 5.27, 11.4], "O56": [10.93, 6.08, 6.26], "O57": [7.51, 7.74, 2.2], "O58": [3.2, 4.48, 9.71], "O59": [2.13, 3.36, 4.54], "O60": [9.99, 8.19, 7.39], "O61": [2.49, 6.91, 3.2], "O62": [8.65, 6.5, 4.8], "O63": [4.62, 2.54, 10.69], "O64": [10.85, 9.64, 4.29], "O65": [10.77, 2.22, 9.39], "O66": [2.59, 9.57, 2.97], "O67": [6.43, 2.47, 2.07], "O68": [5.2, 10.3, 9.78], "O69": [3.85, 0.82, 1.68], "O70": [1.78, 10.8, 6.7], "O71": [5.13, 8.7, 1.71], "O72": [6.96, 8.06, 7.41], "Zr73": [1.81, 3.17, 8.94], "Zr74": [4.86, 4.76, 6.45], "Zr75": [8.81, 6.31, 2.68], "Zr76": [0.59, 2.77, 3.28], "Zr77": [10.78, 2.15, 0.3], "Zr78": [8.27, 11.0, 10.63], "Zr79": [2.06, 10.68, 1.35], "Zr80": [8.59, 9.63, 7.56], "Zr81": [4.85, 0.69, 11.36], "Zr82": [5.99, 8.37, 9.26], "Zr83": [1.09, 4.3, 6.12], "Zr84": [8.92, 3.3, 9.26], "Zr85": [1.01, 6.73, 1.73], "Zr86": [5.31, 10.55, 5.5], "Zr87": [2.97, 1.64, 6.38], "Zr88": [1.74, 10.13, 4.79], "Zr89": [10.83, 6.56, 8.28], "Zr90": [9.38, 0.24, 4.6], "Zr91": [4.16, 8.17, 3.35], "Zr92": [4.9, 2.08, 3.3], "Zr93": [6.91, 7.29, 5.61], "Zr94": [7.09, 1.93, 6.89], "Zr95": [8.93, 6.11, 10.81], "Zr96": [6.99, 9.75, 2.47], "Zr97": [0.28, 0.51, 7.99], "Zr98": [10.95, 9.33, 10.79], "Zr99": [10.35, 7.87, 5.25], "Zr100": [8.01, 3.36, 1.32], "Zr101": [3.33, 10.3, 8.94], "Zr102": [2.94, 4.11, 0.49], "Zr103": [3.01, 7.53, 6.56], "Zr104": [3.26, 4.99, 3.58], "Zr105": [5.44, 4.09, 9.67], "Zr106": [3.37, 6.56, 9.74], "Zr107": [5.81, 6.78, 0.9], "P108": [8.58, 4.17, 5.24]}}, "gap_in_hse06_ev": 5.24, "gap_in_r2scan_ev": 4.07, "levels": [{"charges": "+1/0", "above_valence_edge_in_hse06_ev": 4.48, "below_conduction_edge_in_hse06_ev": 0.76, "above_valence_edge_in_r2scan_ev": 3.57, "notes_on_hse06": ["Here a carrier lies mainly on the film's atoms beyond the defect's first neighbours at charge 0, in a trap that the film has anyway or that the defect made."]}, {"charges": "0/−1", "above_valence_edge_in_hse06_ev": 3.19, "below_conduction_edge_in_hse06_ev": 2.05, "above_valence_edge_in_r2scan_ev": 2.27, "notes_on_hse06": ["Here a carrier lies mainly on the film's atoms beyond the defect's first neighbours at charge 0, in a trap that the film has anyway or that the defect made."]}, {"charges": "+1/−1", "above_valence_edge_in_hse06_ev": 3.84, "below_conduction_edge_in_hse06_ev": 1.4, "above_valence_edge_in_r2scan_ev": 2.92}], "vertical_levels": [{"from_charge": "−1", "to_charge": "0", "above_valence_edge_in_hse06_ev": 0.64, "below_conduction_edge_in_hse06_ev": 4.6}], "states_in_hse06": [{"charge": "+1", "unpaired_electrons": 0, "lowest_of_the_charges_tried_at_fermi_levels": "below 3.84 eV", "formation_energy_in_r2scan_ev": 1.68, "correction_included_in_hse06_ev": -0.07, "bonds_of_the_added_P": "O at 1.52, O at 1.53, O at 1.55, O at 1.56 Å", "unpaired_electrons_tried_in_either_method": [0], "starts": {"HSE06": 1, "r²SCAN": 10}, "largest_force_ev_per_angstrom": 0.04, "relaxed_positions_of_atoms_that_moved_over_0.15_angstrom": {"O3": [1.34, 4.66, 2.11], "O5": [1.03, 8.67, 0.91], "O6": [3.52, 3.42, 7.4], "O7": [1.08, 1.67, 1.75], "O8": [3.38, 0.78, 4.64], "O9": [8.72, 1.83, 11.19], "O11": [4.14, -0.03, 7.12], "O12": [4.38, 3.69, 4.5], "O13": [1.47, 8.07, 5.81], "O15": [9.0, 9.52, 0.15], "O16": [7.19, 4.0, 5.57], "O17": [9.69, 2.92, 1.88], "O18": [5.11, 6.05, 8.76], "O19": [7.31, 9.6, 9.18], "O20": [3.16, 5.63, 5.74], "O21": [7.13, 10.87, 6.51], "O23": [6.07, 8.87, 4.31], "O25": [8.62, 10.63, 3.02], "O26": [9.18, 3.19, 7.17], "O27": [5.81, 0.36, 3.49], "O29": [-0.03, 1.32, 4.23], "O30": [7.16, 3.85, 10.43], "O32": [3.82, 8.91, 5.34], "O33": [4.08, 8.42, 8.4], "O35": [5.49, 6.37, 5.95], "O37": [2.22, 6.19, 0.16], "O38": [6.16, 3.58, 7.85], "O39": [5.36, 1.87, 5.93], "O40": [7.67, 4.04, 3.14], "O41": [3.23, 10.68, 11.23], "O42": [9.63, 3.95, 4.54], "O43": [4.82, 7.93, 10.77], "O44": [3.59, 3.62, 2.24], "O50": [8.14, 1.98, 4.73], "O55": [4.81, 5.41, 11.4], "O56": [10.79, 5.98, 6.26], "O58": [3.13, 4.7, 9.67], "O59": [1.32, 3.82, 4.62], "O62": [8.51, 6.5, 4.71], "O63": [4.31, 2.82, 10.8], "O64": [11.05, 9.62, 4.42], "O67": [6.05, 2.33, 1.57], "O68": [5.21, 11.18, 9.8], "O69": [3.64, 0.94, 1.81], "O70": [1.68, 10.89, 6.61], "O72": [7.2, 7.97, 7.35], "Zr74": [4.99, 4.4, 6.26], "Zr76": [0.26, 2.88, 3.09], "Zr78": [8.05, 10.95, 10.51], "Zr81": [4.86, 1.0, 11.5], "Zr82": [6.14, 7.93, 9.12], "Zr83": [-0.09, 3.88, 6.27], "Zr87": [3.08, 1.59, 6.53], "Zr88": [1.95, 9.92, 4.92], "Zr90": [9.49, 0.11, 4.57], "Zr92": [4.68, 2.05, 3.13], "Zr93": [7.02, 7.5, 5.45], "Zr94": [7.23, 2.04, 6.84], "Zr100": [7.76, 3.25, 1.01], "Zr101": [3.51, 10.39, 9.14], "Zr103": [3.13, 7.37, 6.67], "Zr104": [2.83, 4.89, 3.75], "Zr106": [3.42, 6.73, 9.88], "P108": [8.15, 3.5, 4.48]}}, {"charge": "0", "unpaired_electrons": 1, "carriers": "some trapped elsewhere in the film", "formation_energy_in_r2scan_ev": 5.25, "bonds_of_the_added_P": "O at 1.52, O at 1.53, O at 1.54, O at 1.55 Å", "atoms_with_most_spin": [{"atom": "Zr86", "spin": 0.38, "from_the_added_atom_angstrom": 4.9, "bonds": "O at 2.09, O at 2.09, O at 2.10, O at 2.27, O at 2.30, O at 2.34, O at 2.53 Å"}, {"atom": "Zr93", "spin": 0.22, "from_the_added_atom_angstrom": 4.3, "bonds": "O at 1.98, O at 1.99, O at 2.00, O at 2.06, O at 2.29 Å"}], "other_minima": [{"uncorrected_energy_over_this_in_hse06_ev": 1.34, "unpaired_electrons": 1, "carriers": "on or beside the defect"}], "unpaired_electrons_tried_in_either_method": [1], "starts": {"HSE06": 2, "r²SCAN": 20}, "largest_force_ev_per_angstrom": 0.036, "relaxed_positions_of_atoms_that_moved_over_0.15_angstrom": {"O3": [1.31, 4.65, 2.11], "O5": [1.0, 8.67, 0.92], "O6": [3.51, 3.41, 7.41], "O7": [1.02, 1.64, 1.8], "O9": [8.7, 1.83, 11.17], "O11": [4.21, -0.06, 7.15], "O12": [4.39, 3.72, 4.52], "O13": [1.49, 8.04, 5.75], "O15": [8.94, 9.54, 0.14], "O16": [7.16, 4.11, 5.58], "O17": [9.64, 2.91, 1.9], "O18": [5.06, 6.02, 8.75], "O19": [7.23, 9.64, 9.1], "O20": [3.11, 5.6, 5.75], "O21": [7.32, 10.98, 6.43], "O23": [6.08, 8.8, 4.2], "O25": [8.6, 10.6, 3.07], "O26": [9.17, 3.19, 7.17], "O27": [5.79, 0.32, 3.51], "O29": [-0.15, 1.42, 4.32], "O30": [7.14, 3.84, 10.43], "O32": [3.81, 8.91, 5.31], "O33": [4.07, 8.41, 8.4], "O35": [5.35, 6.5, 6.07], "O37": [2.2, 6.19, 0.16], "O38": [6.12, 3.62, 7.86], "O39": [5.35, 1.86, 5.93], "O40": [7.64, 4.14, 3.14], "O41": [3.22, 10.68, 11.26], "O42": [9.6, 4.05, 4.55], "O43": [4.82, 7.93, 10.73], "O44": [3.56, 3.59, 2.26], "O50": [8.08, 2.08, 4.71], "O55": [4.79, 5.41, 11.4], "O56": [10.72, 5.98, 6.26], "O58": [3.1, 4.69, 9.68], "O59": [1.29, 3.83, 4.62], "O60": [10.2, 8.27, 7.4], "O62": [8.43, 6.63, 4.66], "O63": [4.29, 2.82, 10.84], "O64": [11.0, 9.69, 4.47], "O67": [6.03, 2.34, 1.62], "O68": [5.21, 11.21, 9.85], "O69": [3.61, 0.93, 1.84], "O72": [7.49, 7.71, 7.51], "Zr74": [4.93, 4.45, 6.29], "Zr76": [0.21, 2.9, 3.11], "Zr78": [7.98, 10.97, 10.47], "Zr81": [4.83, 1.02, 11.55], "Zr82": [6.15, 7.9, 9.04], "Zr83": [-0.09, 3.86, 6.27], "Zr86": [5.46, 10.55, 5.57], "Zr87": [3.13, 1.55, 6.54], "Zr88": [1.94, 9.92, 4.92], "Zr92": [4.64, 2.01, 3.21], "Zr93": [6.96, 7.57, 5.59], "Zr94": [7.2, 2.11, 6.83], "Zr100": [7.73, 3.26, 1.02], "Zr101": [3.53, 10.38, 9.17], "Zr103": [3.17, 7.38, 6.64], "Zr104": [2.81, 4.88, 3.75], "Zr105": [5.31, 4.17, 9.68], "Zr106": [3.4, 6.73, 9.87], "P108": [8.11, 3.61, 4.49]}}, {"charge": "−1", "unpaired_electrons": 0, "carriers": "on or beside the defect", "lowest_of_the_charges_tried_at_fermi_levels": "above 3.84 eV", "formation_energy_in_r2scan_ev": 7.52, "correction_included_in_hse06_ev": 0.19, "bonds_of_the_added_P": "O at 1.58, O at 1.60, O at 1.62 Å", "unpaired_electrons_tried_in_either_method": [0, 2], "starts": {"HSE06": 1, "r²SCAN": 30}, "largest_force_ev_per_angstrom": 0.023, "relaxed_positions_of_atoms_that_moved_over_0.15_angstrom": {"O2": [1.34, 9.92, 9.3], "O4": [8.78, 9.03, 5.49], "O5": [0.99, 8.65, 0.89], "O6": [3.63, 3.34, 7.63], "O7": [1.14, 1.72, 1.71], "O8": [3.19, 0.97, 4.61], "O9": [8.69, 1.78, 11.16], "O11": [4.22, 0.03, 7.2], "O12": [4.22, 3.66, 4.77], "O13": [1.52, 8.21, 5.76], "O15": [8.91, 9.5, 0.08], "O16": [6.26, 5.72, 5.66], "O17": [9.73, 2.84, 1.93], "O19": [7.22, 9.6, 9.07], "O20": [3.52, 6.06, 5.74], "O21": [7.27, 10.8, 6.51], "O22": [7.24, 7.01, 10.42], "O25": [8.58, 10.51, 3.06], "O26": [9.21, 3.17, 7.16], "O30": [7.06, 3.74, 10.4], "O33": [3.88, 8.54, 8.68], "O35": [5.44, 8.36, 6.79], "O36": [9.56, 4.08, 11.05], "O37": [2.27, 6.19, 0.19], "O38": [6.26, 3.59, 7.73], "O39": [5.46, 1.71, 5.72], "O40": [7.79, 4.08, 3.21], "O41": [3.29, 10.73, 11.32], "O42": [9.79, 3.84, 4.55], "O43": [4.93, 7.85, 10.7], "O44": [3.71, 3.62, 2.34], "O46": [1.46, 3.3, 10.97], "O47": [7.8, 1.53, 8.65], "O49": [1.15, 2.38, 6.97], "O50": [8.26, 1.9, 4.64], "O58": [3.1, 4.71, 9.71], "O59": [1.39, 3.89, 4.65], "O60": [10.34, 8.3, 7.38], "O62": [8.6, 6.62, 4.67], "O63": [4.27, 2.83, 10.87], "O64": [11.0, 9.58, 4.3], "O67": [6.08, 2.29, 1.68], "O68": [5.31, 11.31, 9.94], "O69": [3.66, 0.96, 1.92], "O72": [7.74, 7.64, 7.57], "Zr74": [4.91, 4.6, 6.42], "Zr76": [0.34, 2.84, 3.16], "Zr78": [7.91, 10.94, 10.47], "Zr81": [4.92, 1.08, 11.69], "Zr82": [6.12, 7.92, 8.87], "Zr83": [-0.05, 3.89, 6.29], "Zr86": [5.45, 10.41, 5.66], "Zr87": [3.14, 1.61, 6.55], "Zr90": [9.47, 0.05, 4.58], "Zr92": [4.66, 1.98, 3.39], "Zr93": [7.07, 7.47, 5.67], "Zr94": [7.29, 2.01, 6.74], "Zr98": [10.83, 9.41, 10.78], "Zr100": [7.77, 3.22, 1.07], "Zr101": [3.57, 10.5, 9.28], "Zr103": [3.23, 7.77, 6.74], "Zr104": [2.92, 4.94, 3.72], "Zr105": [5.27, 4.1, 9.58], "Zr106": [3.41, 6.73, 9.89], "P108": [8.21, 3.5, 4.62]}}]}